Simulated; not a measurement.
{"formula": "MnAgAu6", "space_group": "Amm2", "property": "altermagnetism and spin splitting", "method": {"name": "r²SCAN", "program": "dft", "known_error": "Its classing of a given order agreed with a second analysis for all 137 antiferromagnets in our tests, so it is as sure as the calculated order and structure."}, "notes": ["The values leave out spin–orbit coupling.", "The remaining notes are on the crystal's structure and ground state.", "r²SCAN can give a metal moments that are too large, or that the real one lacks, and can choose the wrong order."], "values": {"is_altermagnet": false, "largest_spin_moment_within_a_sphere_μB": 4.4}, "structure": {"cell": {"a": 4.748, "b": 5.866, "c": 9.952}, "sites": [["Mn", "2a", 0, 0, 0], ["Ag", "2a", 0, 0, 0.5003], ["Au", "2b", 0.5, 0, 0.1658], ["Au", "2b", 0.5, 0, 0.6674], ["Au", "4d", 0, 0.2502, 0.7509], ["Au", "4e", 0.5, 0.2472, 0.9194]], "relaxed_in": "r²SCAN", "starting_structure": "a calculated one from the Alexandria database"}, "ground_state": {"method": "r²SCAN", "program": "dft", "energy_above_hull_meV_per_atom": 59, "magnetic_order": "antiferromagnetic"}, "notes_on_the_results": {"notes": ["In the calculated order, spins are parallel out to 4.75 Å, and opposed in all of the Mn–Mn pairs at 5.78 Å and in none at 5.87 Å. The real crystal's pattern can be another.", "It isn't an altermagnet, since a translation takes one spin's atoms to the other's, which makes the two spins' bands the same at every k-point. None of the orders that were searched is one."]}}